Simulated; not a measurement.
{"formula": "Eu3Sb5O12", "space_group": "I-43m", "property": "effective masses", "method": {"name": "r²SCAN without spin–orbit coupling or phonons, as the bare bands' conductivity masses, averaged over each edge's carriers at 300 K", "program": "The DFT code and BoltzTraP2 26.3.1"}, "notes": ["The distance to the next band is the least at one k-point, among the states within 0.1 eV of the edge.", "A density-of-states mass is that of one band with both spins which would hold as many carriers.", "Spin–orbit coupling on its heavy atoms can change the masses markedly.", "The moments are held in their order, which a real crystal may have lost at 300 K. Another order, even of nearly the same energy, can halve or double a heavy mass.", "Coordinates of k are in the reciprocal axes of the conventional cell.", "The remaining notes are on the crystal's structure and ground state.", "r²SCAN puts Eu's filled 4f levels too high, which narrows the gap of a compound of divalent Eu or closes it, and its volume can be 5% too small. It also binds trivalent Eu too weakly, by about 0.6 eV for each Eu atom beyond its usual error, in our test against measurement.", "Beside the open 4f shell of trivalent Ce, Eu or Yb, the gap in r²SCAN usually opens at the 4f levels, and was 4 to 8 times too narrow in our tests on five oxides.", "r²SCAN can choose the wrong magnetic order, or give one to a crystal that really has none."], "caution": "Some of these results are doubtful; see the notes after them.", "values": {"electron_mass_mₑ": 23, "electron_density_of_states_mass_mₑ": 7.1, "effective_density_of_conduction_states_at_300_K_per_cm3": 4.7e+20, "conduction_bottom_at": "Γ", "distance_to_the_next_conduction_band_of_its_spin_eV": 0.0, "distance_to_the_conduction_bottom_of_the_other_spin_eV": 3.31, "hole_mass_mₑ": 7.3, "hole_density_of_states_mass_mₑ": 8.3, "effective_density_of_valence_states_at_300_K_per_cm3": 6e+20, "valence_top_at": "N", "distance_to_the_next_valence_band_of_its_spin_eV": 0.0, "distance_to_the_valence_top_of_the_other_spin_eV": 0.13}, "structure": {"cell": {"a": 10.908}, "sites": [["Eu", "12d", 0.25, 0.5, 0], ["Sb", "8c", 0.245, 0.245, 0.245], ["Sb", "12e", 0.2801, 0, 0], ["O", "24g", 0.0995, 0.0995, 0.392], ["O", "24g", 0.1381, 0.1381, 0.664]], "relaxed_in": "r²SCAN", "starting_structure": "a calculated one from the Materials Project"}, "ground_state": {"method": "r²SCAN", "program": "dft", "energy_above_hull_meV_per_atom": 14, "magnetic_order": "ferromagnetic", "kind_of_order_is_decided_in_this_method": false}, "notes_on_the_results": {"notes": ["HSE06 puts the conduction bottom at H, so the electrons' masses may differ from these.", "HSE06 puts the valence top near k = (0.29, 0.29, 0.29), so the holes' masses may differ from these.", "The gap of these bands, 0.17 eV, is well under HSE06's, 2.28, so their edges may be other states than the real ones, or have other shapes.", "The remaining notes are on the crystal's structure and ground state.", "Its Eu has a moment of about 6 μB, which marks it as trivalent, or nearly so. The real trivalent ion has no moment in its ground state, since its orbital moment, which is left out here, cancels its spin. r²SCAN also puts its one empty majority-spin 4f level at or just above the Fermi level, which closes any real gap or makes it far too narrow.", "The magnetic order is undecided, since the lowest states are too close to rank with confidence.", "The ground state's band edges weren't searched for again with spin–orbit coupling, so its gap with that may be too wide."], "on_the_method": {"known_error": "We have no test on magnets or on bands as narrow as its electrons' and holes', whose masses depend strongly on the functional, and whose real carriers often hop as small polarons."}}, "run_times": {"this_property": ["r²SCAN single point with band energies, 7 runs (40 atoms, 4×4×4 k-mesh, spin-polarised): from 38 s (bands at 10 k-points) to 5.6 min (bands at 160 k-points) on 16 vCPUs (AMD EPYC), summing to 24 min.", "BoltzTraP2, band interpolation and Boltzmann transport (40 atoms, 19 bands, 69 irreducible k-points): 7 s on 4 vCPUs (AMD EPYC).", "Together these used 6.5 vCPU-hours."]}}